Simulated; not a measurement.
{"formula": "C8H10K4O13", "space_group": "C2", "property": "Raman spectrum", "method": {"name": "harmonic modes at Γ, from force constants by displacements in r²SCAN+rVV10, and Born charges and Raman tensors by perturbation theory in r²SCAN, with Placzek's formula for a powder's areas at 532 nm and 300 K, off resonance", "program": "The DFT code, with our own scripts for the modes, their symmetries and their areas", "known_error": "In our tests on 40 insulators, half of 110 measured Raman lines were met within 1.4%, and nine in ten within 7%; the line of largest area was the one that is measured strongest in 8 of 10 crystals (whose spectra we took from memory), and no efficiency was set against a measured one."}, "notes": ["Strongest means of largest area. Widths aren't calculated, and a narrow line may stand taller.", "Only a few kinds of bond are examined in naming a mode's motion, so it may also stretch others.", "Stability away from Γ wasn't calculated.", "The remaining notes are on the crystal's structure and ground state.", "The gap in r²SCAN+rVV10 is typically 20 to 30% too narrow, by our tests."], "caution": "Some of these results are doubtful; see the notes after them.", "structure": {"cell": {"a": 15.364, "b": 4.975, "c": 12.489, "beta": 127.84}, "sites": [["K", "4c", 0.1203, 0, 0.3873], ["K", "4c", 0.16, 0.4742, 0.1581], ["H", "4c", 0.0266, 0.9735, 0.9642], ["H", "4c", 0.0163, 0.4726, 0.599], ["H", "4c", 0.1123, 0.9523, 0.6303], ["H", "4c", 0.1424, 0.2594, 0.8114], ["H", "4c", 0.2048, 0.947, 0.0246], ["C", "4c", 0.0582, 0.5706, 0.8336], ["C", "4c", 0.0948, 0.5778, 0.669], ["C", "4c", 0.1417, 0.4799, 0.8114], ["C", "4c", 0.1687, 0.5019, 0.6299], ["O", "2a", 0, 0.0955, 0], ["O", "4c", 0.0379, 0.4811, 0.2478], ["O", "4c", 0.0762, 0.8583, 0.6625], ["O", "4c", 0.0896, 0.7352, 0.9283], ["O", "4c", 0.1816, 0.2556, 0.6205], ["O", "4c", 0.2108, 0.6902, 0.6089], ["O", "4c", 0.2485, 0.5857, 0.9072]], "relaxed_in": "r²SCAN+rVV10", "starting_structure": "a measured one from the Crystallography Open Database"}, "values": {"lines_allowed_by_symmetry": 102, "strongest_line_cm-1": 3031, "strongest_line_percent_of_area": 9, "strongest_line_efficiency_1e-9_per_cm_per_sr": 26, "total_efficiency_1e-9_per_cm_per_sr": 290, "lines": [{"frequency_cm-1": 30, "symmetry": "B", "area_percent_of_strongest": null, "kinetic_energy_and_motion": "O 60%, K 20%, C 16%"}, {"frequency_cm-1": 49, "symmetry": "B", "area_percent_of_strongest": null, "kinetic_energy_and_motion": "O 61%, K 29%"}, {"frequency_cm-1": 58, "symmetry": "A", "area_percent_of_strongest": 15, "kinetic_energy_and_motion": "O 41%, K 37%, C 20%"}, {"frequency_cm-1": 78, "symmetry": "B", "area_percent_of_strongest": 17, "kinetic_energy_and_motion": "O 57%, K 36%"}, {"frequency_cm-1": 78, "symmetry": "A", "area_percent_of_strongest": 30, "kinetic_energy_and_motion": "K 66%, O 33%"}, {"frequency_cm-1": 81, "symmetry": "A", "area_percent_of_strongest": 10, "kinetic_energy_and_motion": "K 45%, O 44%"}, {"frequency_cm-1": 84, "symmetry": "B", "area_percent_of_strongest": 4, "kinetic_energy_and_motion": "O 47%, K 47%"}, {"frequency_cm-1": 99, "symmetry": "B", "area_percent_of_strongest": 2, "kinetic_energy_and_motion": "O 47%, K 44%"}, {"frequency_cm-1": 101, "symmetry": "A", "area_percent_of_strongest": 5, "kinetic_energy_and_motion": "O 54%, K 36%"}, {"frequency_cm-1": 109, "symmetry": "A", "area_percent_of_strongest": 12, "kinetic_energy_and_motion": "O 74%, K 15%"}, {"frequency_cm-1": 109, "symmetry": "A", "area_percent_of_strongest": 22, "kinetic_energy_and_motion": "K 65%, O 30%"}, {"frequency_cm-1": 117, "symmetry": "B", "area_percent_of_strongest": 46, "kinetic_energy_and_motion": "O 66%, K 23%"}, {"frequency_cm-1": 118, "symmetry": "A", "area_percent_of_strongest": 13, "kinetic_energy_and_motion": "O 62%, C 22%"}, {"frequency_cm-1": 119, "symmetry": "B", "area_percent_of_strongest": 12, "kinetic_energy_and_motion": "O 42%, K 36%, C 18%"}, {"frequency_cm-1": 124, "symmetry": "B", "area_percent_of_strongest": 10, "kinetic_energy_and_motion": "O 57%, K 39%"}, {"frequency_cm-1": 130, "symmetry": "A", "area_percent_of_strongest": 4, "kinetic_energy_and_motion": "O 44%, K 43%"}, {"frequency_cm-1": 136, "symmetry": "B", "area_percent_of_strongest": 6, "kinetic_energy_and_motion": "O 52%, K 42%"}, {"frequency_cm-1": 142, "symmetry": "A", "area_percent_of_strongest": "<1", "kinetic_energy_and_motion": "O 48%, K 41%"}, {"frequency_cm-1": 150, "symmetry": "B", "area_percent_of_strongest": 6, "kinetic_energy_and_motion": "K 57%, O 36%"}, {"frequency_cm-1": 158, "symmetry": "A", "area_percent_of_strongest": 5, "kinetic_energy_and_motion": "K 55%, O 38%"}, {"frequency_cm-1": 166, "symmetry": "A", "area_percent_of_strongest": 9, "kinetic_energy_and_motion": "O 62%, C 18%, K 17%"}, {"frequency_cm-1": 168, "symmetry": "B", "area_percent_of_strongest": 25, "kinetic_energy_and_motion": "O 61%, K 26%"}, {"frequency_cm-1": 174, "symmetry": "B", "area_percent_of_strongest": 19, "kinetic_energy_and_motion": "O 61%, K 27%"}, {"frequency_cm-1": 174, "symmetry": "A", "area_percent_of_strongest": 7, "kinetic_energy_and_motion": "O 47%, K 43%"}, {"frequency_cm-1": 180, "symmetry": "A", "area_percent_of_strongest": 2, "kinetic_energy_and_motion": "O 74%, K 20%"}, {"frequency_cm-1": 182, "symmetry": "B", "area_percent_of_strongest": 3, "kinetic_energy_and_motion": "O 51%, K 37%"}, {"frequency_cm-1": 193, "symmetry": "B", "area_percent_of_strongest": 4, "kinetic_energy_and_motion": "O 58%, K 35%"}, {"frequency_cm-1": 196, "symmetry": "A", "area_percent_of_strongest": 9, "kinetic_energy_and_motion": "O 64%, K 27%; bends C₄H₄O₆ groups"}, {"frequency_cm-1": 211, "symmetry": "B", "area_percent_of_strongest": 3, "kinetic_energy_and_motion": "O 69%, K 18%; bends C₄H₄O₆ groups"}, {"frequency_cm-1": 213, "symmetry": "B", "area_percent_of_strongest": 2, "kinetic_energy_and_motion": "O 84%; shifts H₂O groups"}, {"frequency_cm-1": 216, "symmetry": "A", "area_percent_of_strongest": 5, "kinetic_energy_and_motion": "O 72%, K 16%; bends C₄H₄O₆ groups"}, {"frequency_cm-1": 232, "symmetry": "A", "area_percent_of_strongest": 2, "kinetic_energy_and_motion": "O 70%, K 22%"}, {"frequency_cm-1": 250, "symmetry": "A", "area_percent_of_strongest": 6, "kinetic_energy_and_motion": "O 78%; bends C₄H₄O₆ groups"}, {"frequency_cm-1": 258, "symmetry": "B", "area_percent_of_strongest": 1, "kinetic_energy_and_motion": "O 79%; bends C₄H₄O₆ groups"}, {"frequency_cm-1": 289, "symmetry": "A", "area_percent_of_strongest": 2, "kinetic_energy_and_motion": "O 87%; bends C₄H₄O₆ groups"}, {"frequency_cm-1": 289, "symmetry": "B", "area_percent_of_strongest": 2, "kinetic_energy_and_motion": "O 87%; bends C₄H₄O₆ groups"}, {"frequency_cm-1": 341, "symmetry": "B", "area_percent_of_strongest": 1, "kinetic_energy_and_motion": "O 83%; bends C₄H₄O₆ groups"}, {"frequency_cm-1": 353, "symmetry": "A", "area_percent_of_strongest": "<1", "kinetic_energy_and_motion": "O 81%; bends C₄H₄O₆ groups"}, {"frequency_cm-1": 371, "symmetry": "B", "area_percent_of_strongest": "<1", "kinetic_energy_and_motion": "O 81%; bends C₄H₄O₆ groups"}, {"frequency_cm-1": 376, "symmetry": "A", "area_percent_of_strongest": 7, "kinetic_energy_and_motion": "O 80%; bends C₄H₄O₆ groups"}, {"frequency_cm-1": 493, "symmetry": "B", "area_percent_of_strongest": 3, "kinetic_energy_and_motion": "O 67%, C 27%; bends C₄H₄O₆ groups"}, {"frequency_cm-1": 497, "symmetry": "A", "area_percent_of_strongest": 6, "kinetic_energy_and_motion": "O 71%, C 24%; bends C₄H₄O₆ groups"}, {"frequency_cm-1": 534, "symmetry": "A", "area_percent_of_strongest": 18, "kinetic_energy_and_motion": "O 77%, C 18%; bends C₄H₄O₆ groups"}, {"frequency_cm-1": 534, "symmetry": "B", "area_percent_of_strongest": 8, "kinetic_energy_and_motion": "O 74%, C 18%; bends C₄H₄O₆ groups"}, {"frequency_cm-1": 598, "symmetry": "B", "area_percent_of_strongest": "<1", "kinetic_energy_and_motion": "C 38%, O 34%, H 28%; bends C₄H₄O₆ groups"}, {"frequency_cm-1": 605, "symmetry": "B", "area_percent_of_strongest": 4, "kinetic_energy_and_motion": "H 82%; turns H₂O groups"}, {"frequency_cm-1": 606, "symmetry": "A", "area_percent_of_strongest": 10, "kinetic_energy_and_motion": "C 51%, O 34%, H 15%; bends C₄H₄O₆ groups"}, {"frequency_cm-1": 611, "symmetry": "A", "area_percent_of_strongest": 11, "kinetic_energy_and_motion": "C 57%, O 27%, H 16%; bends C₄H₄O₆ groups"}, {"frequency_cm-1": 621, "symmetry": "B", "area_percent_of_strongest": 3, "kinetic_energy_and_motion": "C 64%, O 27%; bends C₄H₄O₆ groups"}, {"frequency_cm-1": 671, "symmetry": "B", "area_percent_of_strongest": 2, "kinetic_energy_and_motion": "H 80%; bends C₄H₄O₆ groups"}, {"frequency_cm-1": 678, "symmetry": "B", "area_percent_of_strongest": 2, "kinetic_energy_and_motion": "H 64%, O 19%, C 18%; bends C₄H₄O₆ groups"}, {"frequency_cm-1": 680, "symmetry": "A", "area_percent_of_strongest": 4, "kinetic_energy_and_motion": "H 49%, C 30%, O 21%; bends C₄H₄O₆ groups"}, {"frequency_cm-1": 721, "symmetry": "A", "area_percent_of_strongest": 7, "kinetic_energy_and_motion": "H 60%, O 21%, C 19%; bends C₄H₄O₆ groups"}, {"frequency_cm-1": 722, "symmetry": "B", "area_percent_of_strongest": 2, "kinetic_energy_and_motion": "H 42%, O 29%, C 29%; bends C₄H₄O₆ groups"}, {"frequency_cm-1": 729, "symmetry": "A", "area_percent_of_strongest": 2, "kinetic_energy_and_motion": "H 66%, C 18%, O 16%; bends C₄H₄O₆ groups"}, {"frequency_cm-1": 770, "symmetry": "A", "area_percent_of_strongest": 3, "kinetic_energy_and_motion": "H 95%; turns H₂O groups"}, {"frequency_cm-1": 810, "symmetry": "B", "area_percent_of_strongest": 2, "kinetic_energy_and_motion": "H 53%, O 27%, C 20%"}, {"frequency_cm-1": 816, "symmetry": "A", "area_percent_of_strongest": 34, "kinetic_energy_and_motion": "O 54%, C 40%; bends C₄H₄O₆ groups"}, {"frequency_cm-1": 816, "symmetry": "B", "area_percent_of_strongest": 1, "kinetic_energy_and_motion": "H 41%, O 33%, C 26%"}, {"frequency_cm-1": 859, "symmetry": "A", "area_percent_of_strongest": 2, "kinetic_energy_and_motion": "C 62%, O 23%; bends C₄H₄O₆ groups"}, {"frequency_cm-1": 862, "symmetry": "B", "area_percent_of_strongest": 3, "kinetic_energy_and_motion": "C 56%, O 25%, H 19%; bends C₄H₄O₆ groups"}, {"frequency_cm-1": 905, "symmetry": "B", "area_percent_of_strongest": 1, "kinetic_energy_and_motion": "C 59%, O 22%, H 19%"}, {"frequency_cm-1": 905, "symmetry": "A", "area_percent_of_strongest": 16, "kinetic_energy_and_motion": "C 56%, O 29%"}, {"frequency_cm-1": 920, "symmetry": "B", "area_percent_of_strongest": "<1", "kinetic_energy_and_motion": "C 48%, O 42%; stretches C–C"}, {"frequency_cm-1": 927, "symmetry": "A", "area_percent_of_strongest": 13, "kinetic_energy_and_motion": "C 51%, O 39%; stretches C–C"}, {"frequency_cm-1": 992, "symmetry": "B", "area_percent_of_strongest": 7, "kinetic_energy_and_motion": "C 53%, H 27%, O 20%; stretches C–C antisymmetrically"}, {"frequency_cm-1": 997, "symmetry": "A", "area_percent_of_strongest": 11, "kinetic_energy_and_motion": "C 51%, H 28%, O 21%; stretches C–C antisymmetrically"}, {"frequency_cm-1": 1071, "symmetry": "B", "area_percent_of_strongest": 3, "kinetic_energy_and_motion": "C 56%, O 31%; stretches C–O"}, {"frequency_cm-1": 1078, "symmetry": "A", "area_percent_of_strongest": 7, "kinetic_energy_and_motion": "C 55%, O 31%; stretches C–O"}, {"frequency_cm-1": 1107, "symmetry": "A", "area_percent_of_strongest": 8, "kinetic_energy_and_motion": "C 58%, O 27%, H 15%; stretches C–O"}, {"frequency_cm-1": 1108, "symmetry": "B", "area_percent_of_strongest": 5, "kinetic_energy_and_motion": "C 56%, O 26%, H 19%; stretches C–O"}, {"frequency_cm-1": 1216, "symmetry": "B", "area_percent_of_strongest": 13, "kinetic_energy_and_motion": "H 76%, C 19%; bends C₄H₄O₆ groups"}, {"frequency_cm-1": 1228, "symmetry": "A", "area_percent_of_strongest": 13, "kinetic_energy_and_motion": "H 78%, C 17%; bends C₄H₄O₆ groups"}, {"frequency_cm-1": 1247, "symmetry": "A", "area_percent_of_strongest": 9, "kinetic_energy_and_motion": "H 70%, C 28%; bends C₄H₄O₆ groups"}, {"frequency_cm-1": 1250, "symmetry": "B", "area_percent_of_strongest": 2, "kinetic_energy_and_motion": "H 70%, C 29%; bends C₄H₄O₆ groups"}, {"frequency_cm-1": 1299, "symmetry": "B", "area_percent_of_strongest": 2, "kinetic_energy_and_motion": "H 66%, C 27%; bends C₄H₄O₆ groups"}, {"frequency_cm-1": 1304, "symmetry": "A", "area_percent_of_strongest": 6, "kinetic_energy_and_motion": "H 82%; bends C₄H₄O₆ groups"}, {"frequency_cm-1": 1322, "symmetry": "B", "area_percent_of_strongest": 8, "kinetic_energy_and_motion": "H 76%, C 17%; bends C₄H₄O₆ groups"}, {"frequency_cm-1": 1330, "symmetry": "A", "area_percent_of_strongest": 27, "kinetic_energy_and_motion": "H 68%, C 22%; bends C₄H₄O₆ groups"}, {"frequency_cm-1": 1350, "symmetry": "A", "area_percent_of_strongest": 6, "kinetic_energy_and_motion": "H 71%, C 25%; bends C₄H₄O₆ groups"}, {"frequency_cm-1": 1354, "symmetry": "B", "area_percent_of_strongest": 3, "kinetic_energy_and_motion": "H 76%, C 20%; bends C₄H₄O₆ groups"}, {"frequency_cm-1": 1404, "symmetry": "B", "area_percent_of_strongest": 5, "kinetic_energy_and_motion": "C 51%, O 34%, H 15%; stretches C–O symmetrically"}, {"frequency_cm-1": 1409, "symmetry": "A", "area_percent_of_strongest": 7, "kinetic_energy_and_motion": "C 54%, O 34%; stretches C–O symmetrically"}, {"frequency_cm-1": 1430, "symmetry": "B", "area_percent_of_strongest": 8, "kinetic_energy_and_motion": "C 54%, O 33%; stretches C–O symmetrically"}, {"frequency_cm-1": 1435, "symmetry": "A", "area_percent_of_strongest": 38, "kinetic_energy_and_motion": "C 56%, O 35%; stretches C–O symmetrically"}, {"frequency_cm-1": 1459, "symmetry": "A", "area_percent_of_strongest": 6, "kinetic_energy_and_motion": "H 72%, C 21%; bends C₄H₄O₆ groups"}, {"frequency_cm-1": 1462, "symmetry": "B", "area_percent_of_strongest": "<1", "kinetic_energy_and_motion": "H 64%, C 25%; bends C₄H₄O₆ groups"}, {"frequency_cm-1": 1602, "symmetry": "A", "area_percent_of_strongest": 3, "kinetic_energy_and_motion": "C 69%, O 28%; stretches C–O antisymmetrically"}, {"frequency_cm-1": 1603, "symmetry": "B", "area_percent_of_strongest": 2, "kinetic_energy_and_motion": "C 71%, O 28%; stretches C–O antisymmetrically"}, {"frequency_cm-1": 1620, "symmetry": "B", "area_percent_of_strongest": 3, "kinetic_energy_and_motion": "C 70%, O 27%; stretches C–O antisymmetrically"}, {"frequency_cm-1": 1626, "symmetry": "A", "area_percent_of_strongest": 1, "kinetic_energy_and_motion": "C 68%, O 27%; stretches C–O antisymmetrically"}, {"frequency_cm-1": 1690, "symmetry": "A", "area_percent_of_strongest": 3, "kinetic_energy_and_motion": "H 91%; bends H₂O groups"}, {"frequency_cm-1": 3015, "symmetry": "B", "area_percent_of_strongest": 4, "kinetic_energy_and_motion": "H 92%; stretches C–H"}, {"frequency_cm-1": 3016, "symmetry": "A", "area_percent_of_strongest": 62, "kinetic_energy_and_motion": "H 92%; stretches C–H"}, {"frequency_cm-1": 3024, "symmetry": "B", "area_percent_of_strongest": 7, "kinetic_energy_and_motion": "H 92%; stretches C–H"}, {"frequency_cm-1": 3031, "symmetry": "A", "area_percent_of_strongest": 100, "kinetic_energy_and_motion": "H 93%; stretches C–H"}, {"frequency_cm-1": 3355, "symmetry": "A", "area_percent_of_strongest": 57, "kinetic_energy_and_motion": "H 94%; stretches O–H"}, {"frequency_cm-1": 3376, "symmetry": "B", "area_percent_of_strongest": 25, "kinetic_energy_and_motion": "H 94%; stretches O–H"}, {"frequency_cm-1": 3445, "symmetry": "A", "area_percent_of_strongest": 86, "kinetic_energy_and_motion": "H 96%; stretches O–H symmetrically"}, {"frequency_cm-1": 3463, "symmetry": "B", "area_percent_of_strongest": 12, "kinetic_energy_and_motion": "H 93%; stretches O–H"}, {"frequency_cm-1": 3466, "symmetry": "A", "area_percent_of_strongest": 39, "kinetic_energy_and_motion": "H 94%; stretches O–H"}, {"frequency_cm-1": 3472, "symmetry": "B", "area_percent_of_strongest": 26, "kinetic_energy_and_motion": "H 93%; stretches O–H"}], "optical_modes_by_where_symmetry_allows_them": {"Raman and infrared": "51A + 51B"}, "mean_electronic_permittivity": 2.36}, "ground_state": {"method": "r²SCAN+rVV10", "program": "dft", "energy_above_hull_meV_per_atom": 124, "magnetic_order": "none"}, "notes_on_the_results": {"notes": ["Its lines under 50 cm⁻¹ aren't counted among the strongest, in the shares or in the efficiencies. They lie close to the laser's own line, and their areas go nearly as the inverse square of an unsure frequency. As calculated, and in percent of the strongest line above 50 cm⁻¹, those areas are 90 at 30 and 21 at 49 cm⁻¹.", "The line at 3445 cm⁻¹ is 86% as strong as the strongest, so a small error could make them change places.", "In the vibration at 3031 cm⁻¹, with the largest move of an atom taken as 0.1 Å, the first-order changes of length include +0.03 to +0.11 Å for C–H (1.10 Å long).", "For the three strongest lines above 50 cm⁻¹, the sites with at least 15% of the kinetic energy are: H2 (86%) in the A line at 3031 cm⁻¹; H1 (93%) in the A line at 3445 cm⁻¹; H4 (86%) in the A line at 3016 cm⁻¹. An element's sites are numbered in the structure's order.", "The polar mode at 30 cm⁻¹ is so soft that a small error in the forces would move it far.", "Polar modes are given at their transverse frequencies, with only the Raman area that is scattered within about 15 cm⁻¹ of those. Their longitudinal and oblique waves scatter at other frequencies, up to 3485 cm⁻¹, and are left out of the lines, the total and the shares."]}, "run_times": {"this_property": ["r²SCAN+rVV10 finite-difference Γ-point phonons with their ground state (35 atoms, 30 k-points): 4.8 min on 16 vCPUs (AMD EPYC).", "r²SCAN DFPT permittivity and Born charges with their ground state (35 atoms, 30 k-points, further k-points of its own for the field's response): 11 s on 16 vCPUs (AMD EPYC).", "r²SCAN DFPT Raman tensors and χ⁽²⁾ with their ground state (35 atoms, 10 k-points, 30-point k-mesh for the density and further k-points of its own for the field's response): 6 s on one H100 GPU.", "Together these used 80 vCPU-minutes and 6 s of an H100."]}}